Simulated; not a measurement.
{"property": "migration barrier of a dopant or an impurity", "host": "ZnO", "host_structure": "wurtzite", "guest": "Pd", "defect": "interstitial Pd", "charge": 0, "unpaired_electrons": 0, "choice_of_charge": "A rough first look in r²SCAN tried the charges +2, +1 and 0. This one was taken as the lowest of those over part of the gap. It needn't be the stable one at a given Fermi level.", "definition": "The highest point of the lowest path that was found on which the guest can travel without end in at least one direction, counted from the defect's lowest form (a form is a relaxed local minimum), at a fixed charge and spin. As for diffusion in equilibrium, the path needn't pass through that form, though a guest that starts there has to get out of it first. The guest may take a host atom's site while that atom stays beside it (within 3.3 Å for the lowest form, unless the path has a lower one, and about 4.7 Å on the way, or 0.3 Å more in the larger cell). It leaves out the energy to form the defect, and any trapping at others.", "method": "Plane-wave PAW DFT in our DFT code, on the host's r²SCAN lattice, with the supercell fixed and all atoms free. Forms were relaxed from many starts and joined by climbing-image elastic bands, in r²SCAN at 420 eV, in 96 sites with one mean-value k-point. The search then went on from its low forms and hops in 300 sites with one mean-value k-point. In all it took 90 relaxations and 74 bands in r²SCAN. r²SCAN's barrier is from single points on the deciding structures, at 520 eV with 2×2×2 k-points. HSE06's adds to each of those the change from r²SCAN to HSE06 in the 96-site cell, where both relaxed the forms and the bands. HSE06 had no search of its own. The barrier has no spin polarisation. Single points at 420 eV, with the searches' k-points, then tested the lowest form and the highest saddle against r²SCAN's triplet and, if that lay under 2.5 eV above, against a start with opposite spins. Warnings about magnetism can come from those. There is no zero-point, thermal, spin–orbit or added dispersion term.", "known_errors": "Against measured barriers of interstitials, r²SCAN missed 13 in covalent semiconductors, mostly silicon, by 0.11 eV on average (at worst 0.75 too low); 5 of H, Li and He in TiO₂, SnO₂ and In₂O₃ by 0.42 eV on average (at worst 1.15 too low); and 10 loosely measured ones, most in nitrides, by 0.43 eV on average (at worst 1.15 too low). HSE06 did about as well. None was of a halogen or in HfO₂, ZrO₂ or Al₂O₃, and a measured barrier can include trapping or be along a harder direction. The search can miss a lower form or path. A second one, with other random starts and twice the effort, moved 3 of 97 barriers by over 0.1 eV. VASP, on the same structures, came within 0.02 eV of 18 r²SCAN barriers of closed-shell defects in hosts with a gap, on average, and 0.11 at worst.", "migration_barrier_eV": {"r2SCAN": 0.87, "HSE06": 0.86}, "r2SCAN_barrier_is_for_travel": "in all three dimensions, to within about 0.05 eV", "directions": {"about": "These are r²SCAN's as relaxed, and those by extent count from form A. Directions and planes are in the conventional cell, and stand for their equivalents, which together may span more dimensions than one path does. All but the lowest had a lighter search, and so are upper bounds.", "r2SCAN_barriers_by_extent_of_travel_eV": {"within the (0 0 1) plane": 0.88, "in all three dimensions": 0.89}}, "path": {"about": "Structures and energies here are r²SCAN's as relaxed, before the final single points, and energies count from form A. A letter stands for all of a form's copies by symmetry, and a hop may be taken either way. Up to five of the lowest forms are listed, with those on the path. Other atoms than those named may lie well off their sites.", "forms": {"A": {"r2SCAN_energy_eV": 0.0, "is": "Pd between the sites. Nearest to the guest are 2 O at 2.03 Å and 1 Zn at 2.29 Å."}, "B": {"r2SCAN_energy_eV": 0.06, "is": "Pd between the sites. Nearest to the guest are 2 O at 2.02 to 2.04 Å and 2 Zn at 2.31 to 2.44 Å."}, "C": {"r2SCAN_energy_eV": 0.31, "is": "Pd between the sites. Nearest to the guest are 2 O at 2.01 to 2.05 Å and 2 Zn at 2.33 to 2.41 Å."}}, "hops": [{"hop": 1, "between": ["A", "B"], "largest_moves": "Pd by 1.5 Å and Zn by 1.0 Å", "r2SCAN_energies_along_it_eV": [0.01, 0.12, 0.55, 0.88, 0.6, 0.14, 0.07], "is_the_highest": true, "its_moments_or_occupations_change_on_the_way": true}, {"hop": 2, "between": ["A", "A"], "largest_moves": "Pd by 1.2 Å", "r2SCAN_energies_along_it_eV": [0.01, 0.09, 0.45, 0.73, 0.42, 0.1, 0.01]}], "a_sequence_of_hops_that_repeats": [1, 1, 2], "at_the_highest_saddle": "Nearest to the guest are 1 O at 2.09 Å, 1 O at 2.30 Å, 4 Zn at 2.33 to 2.58 Å and 1 O at 2.58 Å."}, "r2SCAN_as_relaxed_by_sites_in_the_supercell_eV": {"96": 0.85, "300": 0.88, "96, for the larger cell's form and saddle": 0.77}, "structures": {"about": "The cells are the host's r²SCAN ones. The atoms are those within 4.5 Å of the guest, in Å from it, as r²SCAN relaxed them. The saddle needn't lie beside the lowest form.", "space_group": "P6_3mc (186)", "conventional_cell_ang": [[3.235, 0.0, 0.0], [-1.618, 2.802, 0.0], [0.0, 0.0, 5.211]], "supercell_ang": [[0.0, 0.0, -15.634], [8.088, -14.008, 0.0], [-8.088, -14.008, 0.0]], "lowest_form": ["Pd 0.00 0.00 0.00", "O 1.02 -1.75 -0.05", "O -1.00 1.76 -0.05", "Zn 1.67 0.97 1.23", "Zn -0.71 -2.33 0.78", "Zn -2.37 0.56 0.78", "Zn 1.04 -1.29 -2.01", "Zn -0.60 1.55 -2.01", "O -2.33 -1.35 0.10", "O 1.07 0.62 -2.61", "Zn -2.21 -1.27 -1.88", "O 1.16 0.67 3.01", "O 2.94 1.70 0.09", "O -0.62 -2.22 -2.57", "O -2.23 0.58 -2.57", "O -0.60 -2.22 2.74", "O -2.22 0.59 2.74", "Zn 2.64 1.53 -1.87", "Zn 2.69 -2.25 0.73", "Zn -0.61 3.46 0.73", "Zn 1.02 -1.29 3.34", "Zn -0.61 1.53 3.34", "O -0.64 -4.16 0.10", "O -3.92 1.53 0.10", "Zn -2.23 -1.28 3.34", "O 2.69 -2.22 -2.55", "O -0.58 3.44 -2.55", "O 2.66 -2.19 2.71", "O -0.57 3.40 2.71", "O 4.28 -1.26 0.11", "O 1.05 4.34 0.11"], "highest_saddle": ["Pd 0.00 0.00 0.00", "O 0.38 1.44 1.47", "O -1.36 -1.78 0.51", "Zn -1.57 0.63 1.61", "Zn 0.32 1.35 -1.92", "Zn 2.06 0.29 1.41", "Zn -1.36 -1.62 -1.47", "O -1.38 0.30 -2.16", "O 2.04 -1.60 0.67", "Zn 1.91 -1.49 -1.32", "Zn 0.32 -2.47 1.26", "O 1.99 0.34 -2.12", "O 0.33 -2.47 -2.03", "O -3.04 1.35 0.64", "Zn -2.89 1.26 -1.34", "Zn 0.32 3.33 1.37", "O -1.39 0.36 3.47", "O 3.56 1.28 0.63", "O 0.30 3.24 -2.07", "O 2.03 0.30 3.38", "Zn 0.36 1.34 3.74", "Zn 3.53 1.28 -1.35", "O 0.31 -2.45 3.24", "Zn -2.98 -2.49 1.26", "Zn -1.36 0.32 -4.13", "O -1.32 4.11 0.63", "Zn -1.31 -1.56 3.89", "O -3.00 -2.50 -2.04", "O 0.33 -4.35 0.63"]}, "warnings_in_any_run_including_those_set_aside": {"cutoff_below_recommended": "The cutoff of 420 eV is below the recommended 500 eV.", "changed_orbitals": "An atom's p, d or f electrons moved to other orbitals or atoms between two SCF runs.", "neb_electronic_states": "The barrier may be based on energies from two different electronic states.", "neb_end_point": "The last end point has a residual force of 0.0597 eV/Å, so the barrier from this end point is underestimated.", "barrier_in_doubt": "The path is highest at an end point, so it has no barrier, to the accuracy of force_tolerance.", "lost_moment": "An atom or the cell lost its initial magnetic moment."}, "run_times": ["a first look at one charge, with several r²SCAN relaxations side by side, in our DFT code (97 atoms): 474 s on 16 vCPUs (AMD EPYC).", "a stretch of the search, which is many r²SCAN relaxations and elastic bands, in our DFT code, 5 runs (97 to 301 atoms): 3,852 to 7,007 s each on 16 vCPUs (AMD EPYC).", "r²SCAN single point, in our DFT code, 2 runs (97 atoms): 20 to 21 s each on 16 vCPUs (AMD EPYC).", "r²SCAN single point, at the higher cutoff and on the finer mesh, in our DFT code, 6 runs (301 atoms): 368 to 551 s each on 16 vCPUs (AMD EPYC).", "relaxations in r²SCAN and then in HSE06, in our DFT code, 2 runs (97 atoms): 97 to 142 s each on 16 vCPUs (AMD EPYC).", "elastic bands in r²SCAN and then in HSE06, with their ends' relaxations, in our DFT code, 4 runs (97 atoms): 438 to 539 s each on 16 vCPUs (AMD EPYC).", "HSE06 single point, in our DFT code (97 atoms): 88 s on 16 vCPUs (AMD EPYC).", "r²SCAN single points that test a closed shell against spin-polarised states, in our DFT code (301 atoms): 1,155 s on 16 vCPUs (AMD EPYC).", "r²SCAN and HSE06 single points that test a closed shell against spin-polarised states, in our DFT code, 2 runs (97 atoms): 362 to 533 s each on 16 vCPUs (AMD EPYC)."]}